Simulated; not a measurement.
{"formula": "Cs2NiPuO6", "space_group": "C2/m", "property": "relaxed structure and formation energy", "method": {"name": "r²SCAN+U (U = 2.4 eV on Ni)", "program": "dft", "known_error": "On oxides and halides with a U in our tests, it missed measured formation enthalpies by 0.03 eV per atom and volumes by 1% on average."}, "notes": ["A learned potential took the relaxation's first steps, and DFT finished it. No distortion of lower symmetry was looked for, except any that an order of spins or orbitals brings, so the crystal may be unstable against one.", "The values with spin–orbit coupling rest on a further run, with no atom moved and the spins started along c. All the others leave it out. With Pa to Cm we haven't tested the coupling's effect on the formation energy against measurement, and it can differ much between functionals and between programs.", "The hull is built from a list of measured and predicted phases of these elements, in the same method. Most of those were relaxed by a learned potential and then loosely by DFT, which in a few left the potential's cell as it was.", "The energies of the metals with a U, and of O₂, F₂ and Cl₂, each have a shift that is fitted to measured formation enthalpies.", "The density takes Pu's mass number as 244.", "A label such as Cs1 counts that element's sites, in the structure's order.", "The formation energy is relative to bcc Cs, Ni's fitted energy, distorted δ-Pu (not its usual form, antiferromagnetic in r²SCAN, unlike the real metal) and O₂'s fitted energy.", "Our list of phases has no other structure of this formula, so none was compared.", "A partly filled 5f shell has several states in r²SCAN, and a calculation can end in one that is up to 0.1 eV per atom above the lowest, with another gap and another ranking of the magnetic orders. An order of the 5f electrons can distort a crystal far more here than it really does: in our tests it strained a cubic one by 3.5%.", "The moments on plutonium are the spins alone, without the orbital moment, which opposes the spin and is usually as large or larger. The real moments on plutonium, and their order, may be quite different, or they may vanish.", "Plutonium has no stable isotope, so this crystal is radioactive.", "With spin–orbit coupling a gap in r²SCAN+U is usually too narrow, so it needn't be nearer the real one than the gap without.", "r²SCAN+U can choose the wrong magnetic order, or give one to a crystal that really has none."], "caution": "Some of these results are doubtful; see the notes after them.", "values": {"formation_energy_eV_per_atom": -1.914, "energy_above_hull_meV_per_atom": 134, "band_gap_eV": 0.79, "gap_is_direct": true, "least_direct_gap_eV": 0.79, "density_g_per_cm3": 5.71, "volume_Å3_per_atom": 19.34, "magnetic_order": "ferromagnetic", "kind_of_order_is_decided_in_this_method": false, "net_moment_μB_per_formula_unit": 2.0, "formation_energy_with_spin_orbit_eV_per_atom": -1.981, "band_gap_with_spin_orbit_eV": 0.69, "dimensions_of_bonding": 3, "is_polar": false, "nearest_neighbours_Å": {"Ni–O": 1.89, "Pu–O": 1.95, "Cs–O": 3.18}, "neighbours": {"Cs1": "12 O (9 at 3.18 to 3.37 and 3 at 3.84 to 3.85 Å) [distorted CsO₁₂ anticuboctahedron]", "Cs2": "12 O at 3.19 to 3.71 Å [distorted CsO₁₂ anticuboctahedron]", "Ni1": "6 O (4 at 1.91 and 2 at 2.18 Å) [NiO₆ octahedron, uneven bonds, angles 79 to 101°]", "Ni2": "6 O (2 at 1.89 and 4 at 2.04 Å) [NiO₆ octahedron, angles 80 to 100°]", "Pu": "6 O at 1.95 to 2.05 Å [PuO₆ octahedron, angles 78 to 100°]", "O1 and O3": "1 Ni at 1.89 to 1.91 Å, 1 Pu at 2.04 to 2.05 Å and 4 Cs (3 at 3.19 to 3.37 and 1 at 3.84 to 3.85 Å)", "O2 and O4": "1 Pu at 1.95 to 1.99 Å, 1 Ni at 2.04 to 2.18 Å and 4 Cs at 3.18 to 3.71 Å"}, "shortest_distances_of_other_pairs_Å": {"Ni–Pu": 2.66, "Cs–Ni": 3.87, "Cs–Pu": 3.97}, "lowest_mixture_of_other_formulas": [{"formula": "Cs2PuO4", "space_group": "I4/mmm", "share_of_atoms": 0.35, "formation_energy_eV_per_atom": -2.539, "structure_is_from": "the Materials Project"}, {"formula": "CsPuO4", "space_group": "P2_1/c", "share_of_atoms": 0.3, "formation_energy_eV_per_atom": -2.517, "structure_is_by_analogy": true}, {"formula": "NiO", "space_group": "Fm-3m", "share_of_atoms": 0.2, "formation_energy_eV_per_atom": -1.234, "structure_is_from": "the Materials Project"}, {"formula": "CsO2", "space_group": "C2/c", "share_of_atoms": 0.15, "formation_energy_eV_per_atom": -1.056, "structure_is_from": "our own calculations"}], "energy_above_that_mixture_meV_per_atom": 134}, "structure": {"cell": {"a": 15.449, "b": 6.474, "c": 10.63, "beta": 133.3}, "sites": [["Cs", "4i", 0.3325, 0, 0.4245], ["Cs", "4i", 0.3338, 0, 0.9274], ["Ni", "2a", 0, 0, 0], ["Ni", "2c", 0, 0, 0.5], ["Pu", "4i", 0.0122, 0, 0.7616], ["O", "4i", 0.1236, 0, 0.5026], ["O", "4i", 0.1465, 0, 0.0112], ["O", "8j", 0.0565, 0.1975, 0.1763], ["O", "8j", 0.0739, 0.2024, 0.6986]], "relaxed_in": "r²SCAN+U (U = 2.4 eV on Ni)", "before_relaxation": {"source": "a calculated one from the Alexandria database", "space_group": "P-3m1", "cell": {"a": 6.548, "c": 5.431}, "sites": [["Cs", "2d", "1/3", "2/3", 0.204], ["Ni", "1a", 0, 0, 0], ["Pu", "1b", 0, 0, 0.5], ["O", "6i", 0.1345, 0.8655, 0.7345]]}}, "notes_on_the_results": {"notes": ["The crystal's relaxation began in space group P-3m1 with 10 atoms in the primitive cell, and didn't keep that symmetry.", "Through its 6 O, each Ni shares faces with 2 Pu. Through its 6 O, Pu shares faces with 2 Ni. That count leaves out Cs.", "The magnetic order is undecided, since an order that lay near or below parallel spins in rougher runs has no final run on this structure.", "Occupations of the d shells' natural orbitals, out of 1 for each spin, with U = 2.4 eV on Ni: Ni2, majority 1.00 × 2, 0.98 × 2, 0.68 and minority 1.00 × 2, 0.97, 0.35, 0.24; Ni1, majority 1.00 × 2, 0.98 × 2, 0.66 and minority 1.00 × 2, 0.97, 0.37, 0.23.", "The electrons with a U may settle in several states, and this is the lowest that a search found in this cell. The orbitals with a U have less symmetry than the starting structure, and the atoms were free to follow.", "The band gap is direct, at the zone-boundary point k = (0, 0, 0.5). Both edges of the gap belong to the majority spin. The valence bands are as high at the zone-boundary point k = (1, 0, 0), to within 0.01 eV. r²SCAN puts the filled 5f levels of plutonium too high and the empty ones too low, so the real gap may be much wider than r²SCAN's, as it was by 1.5 to 2 eV in our tests of three dioxides. Here k is in the reciprocal axes of the conventional cell."]}, "run_times": {"relaxation_and_ground_state": ["The learned potential PET-OMat, first guess at the structure, which DFT may not use (10 atoms): 14 s on 4 vCPUs (Intel Xeon).", "r²SCAN+U single point, 18 runs: from 20 s (10 atoms, 150 k-points, light settings) to 2.4 min (20 atoms, 32 k-points, spin-polarised, light settings) on 4 vCPUs (Intel Xeon), summing to 16 min.", "r²SCAN+U single point, 29 runs (spin-polarised): from 8 s (10 atoms, 150 k-points, light settings) to 4.0 min (20 atoms, 72 k-points, light settings) on 16 vCPUs, summing to 26 min.", "r²SCAN+U search for the lowest filling of the orbitals, 4 runs (spin-polarised, light settings): from 38 s (10 atoms, 18 k-points) to 90 s (20 atoms, 12 k-points) on 4 vCPUs (Intel Xeon), summing to 3.6 min.", "r²SCAN+U relaxation, 10 runs (spin-polarised): from 25 s (10 atoms, 150 k-points, 6 steps) to 14 min (10 atoms, 192 k-points, 18 steps) on 16 vCPUs, summing to 41 min.", "r²SCAN+U single point with band energies, 3 runs (20 atoms, spin-polarised): from 72 s (36 k-points, bands at 16 k-points) to 3.2 min (96 k-points, bands at 21 k-points) on 16 vCPUs (Intel Xeon), summing to 7.4 min.", "r²SCAN+U+SOC single point with band energies, 2 runs (20 atoms, 36 k-points): 7.0 min (bands at 16 k-points) and 12 min (with a search for the band edges over many further k-points) on 16 vCPUs.", "Together these used 26 vCPU-hours."]}}